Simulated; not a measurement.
{"formula": "Y3ScAu2", "space_group": "Pmc2_1", "property": "plasma frequency and Fermi velocity", "method": {"name": "r²SCAN", "program": "The DFT code and BoltzTraP2 26.3.1", "known_error": "In our tests on 28 metals, its plasma frequencies missed the measured ones by 13% in the median and were mostly too high, most of all in the magnets Fe and FeSn, at 1.7 and 2.6 times the measured."}, "notes": ["BoltzTraP2 interpolated the bands from 822 irreducible k-points. The sums over the Fermi surface are at 300 K, without spin–orbit coupling. The plasma frequency is Drude's, unscreened. All electrons are taken to have one mean free path λ, which isn't calculated. Correlations that make electrons heavier are left out."], "structure": {"cell": {"a": 4.935, "b": 8.882, "c": 6.902}, "sites": [["Y", "2a", 0, 0.0726, 0], ["Y", "2a", 0, 0.3412, 0.3551], ["Y", "2b", 0.5, 0.1725, 0.6587], ["Sc", "2b", 0.5, 0.4243, 0.0187], ["Au", "2a", 0, 0.3448, 0.7737], ["Au", "2b", 0.5, 0.1582, 0.2423]], "relaxed_in": "r²SCAN", "starting_structure": "a calculated one from the Alexandria database"}, "values": {"plasma_frequency_eV": 2.17, "rms_fermi_velocity_1e5_m_per_s": 2.34, "resistivity_times_mean_free_path_1e-16_ohm_m2": 27.0, "lowest_plasma_frequency_eV": 1.93, "highest_plasma_frequency_eV": 2.36, "resistivity_times_mean_free_path_along_best_axis_1e-16_ohm_m2": 24.9, "resistivity_times_mean_free_path_along_worst_axis_1e-16_ohm_m2": 31.7}, "ground_state": {"method": "r²SCAN", "program": "dft", "energy_above_hull_meV_per_atom": 47, "magnetic_order": "none"}, "notes_on_the_results": {"notes": ["The plasma frequency is 2.36 eV along a, 2.21 along c and 1.93 along b, with a root mean square of 2.17. On their own k-mesh, these sums have 0.83 states per eV and atom at the Fermi level.", "The resistivity times λ is 24.9 × 10⁻¹⁶ Ω m² along a, 25.3 along c and 31.7 along b, with a harmonic mean of 27.0."]}, "run_times": {"this_property": ["r²SCAN single point with band energies, 7 runs (12 atoms, 144 k-points): from 13 s (bands at 54 k-points) to 59 s (bands at 822 k-points) on 16 vCPUs (AMD EPYC), summing to 4.0 min.", "BoltzTraP2, band interpolation and Boltzmann transport, 4 runs (12 atoms, 8 bands): from 2 s (54 irreducible k-points) to 7 s (822 irreducible k-points) on 4 vCPUs (AMD EPYC), summing to 14 s.", "Together these used 66 vCPU-minutes."]}}